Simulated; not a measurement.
{"formula": "Li2Ti2CoIrSi2", "space_group": "P-4m2", "property": "spin–orbit splittings at the band edges", "method": {"name": "r²SCAN with spin–orbit coupling", "program": "dft", "known_error": "In our tests on 11 semiconductors with no atom heavier than tellurium, r²SCAN's split-off energies were typically 5% under the measured ones (in Carrier and Wei, arXiv:cond-mat/0403409), while its gaps are usually too narrow, and its spin splittings have had only one test against measurement (Sakano et al., arXiv:1205.3005)."}, "notes": ["The bands, and so the gap, were made self-consistent with spin–orbit coupling, with no atom moved.", "Coordinates of k are in the reciprocal axes of the conventional cell.", "The remaining notes are on the crystal's structure and ground state.", "r²SCAN puts the magnetic metals Cr, Fe and Co too low in energy beside many of their compounds, so one that has been made can seem unstable, most of all where that element is among its competing phases.", "In an intermetallic compound, boride, carbide or silicide of a transition metal, the gap in r²SCAN can be too wide as well as too narrow."], "structure": {"cell": {"a": 4.116, "c": 5.864}, "sites": [["Li", "1a", 0, 0, 0], ["Li", "1c", 0.5, 0.5, 0.5], ["Ti", "2g", 0, 0.5, 0.2355], ["Co", "1b", 0.5, 0.5, 0], ["Ir", "1d", 0, 0, 0.5], ["Si", "2g", 0, 0.5, 0.7574]], "relaxed_in": "r²SCAN", "starting_structure": "a calculated one from the Open Quantum Materials Database"}, "values": {"r²SCAN_gap_without_the_coupling_eV": 1.26, "r²SCAN_gap_with_the_coupling_eV": 1.25, "valence_top_at": "near k = (0.5, 0.02, 0.5)", "conduction_bottom_at": "near k = (0.49, 0.49, 0)", "valence_spin_splitting_meV": 5, "valence_spin_splitting_coefficient_α_eV_Å": 0.11, "conduction_spin_splitting_meV": 1, "conduction_spin_splitting_coefficient_α_eV_Å": 0.06}, "ground_state": {"method": "r²SCAN", "program": "dft", "energy_above_hull_meV_per_atom": 10, "magnetic_order": "none"}, "notes_on_the_results": {"notes": ["Without the coupling, the conduction edge at M has three levels within 71 meV. With it, the second pair of levels there lies 5.7 meV higher than the first, and the third 78 meV higher. The closest fit to one threefold level has a split-off energy of 10 meV. That doesn't count as a value, since unrelated levels can fit so small an energy by chance.", "Without the coupling, the valence edge isn't a threefold level that lies clear of the other bands, so it gets no split-off energy.", "Spins at the valence edge: the band's two branches lie 5.1 meV apart. The edge lies 0.024 Å⁻¹ from R, where time reversal makes them meet, and 1.5 meV higher than the band there. Near R they part by 2αk, with a linear coefficient α of 0.11 eV Å along [0 1 0], 0.08 along [1 0 0], and next to nothing at right angles to both. The spins turn the opposite way to k as k goes round the point, in Dresselhaus's pattern. Their component along any one axis makes up at most 75% of their squared length, with each direction of k weighted by its splitting squared. The points that are equivalent to it, or nearly, have other axes, and over them all the share is 50%.", "Spins at the conduction edge: the band's two branches lie 1.4 meV apart. The edge lies 0.011 Å⁻¹ from M, where time reversal makes them meet, and under 1 meV lower than the band there. Near M they part by 2αk, with a linear coefficient α of 0.06 eV Å across [0 0 1] and next to nothing along it. The two branches carry next to no spin. What they have is about 2% of a full spin, and its share on one axis, 50%, doesn't count."]}, "run_times": {"this_property": ["r²SCAN+SOC single point with band energies (8 atoms, 96 k-points, with a search for the band edges): 52 s on 16 vCPUs (Intel Xeon)."]}}